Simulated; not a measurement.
{"formula": "InIrO4", "space_group": "P2_1/c", "property": "surface energy and work function", "of": {"face": "(1 0 0)", "terminations": ["O, with Ir at 0.70 Å beneath it as cut", "O, with In at 0.92 Å beneath it as cut"]}, "method": {"name": "r²SCAN on a slab", "program": "dft", "known_error": "In our r²SCAN tests on four faces of Fe and Ni, work functions were 0.25 to 1.0 eV too low, and Fe's mean surface energy matched measurement; other magnets' are untested."}, "notes": ["Those differ slightly, which adds to the error of any difference between the runs, and can by itself fail a check.", "The slab was started in the crystal's magnetic order, and no other was tried at the face.", "The surface stress is rough: in our test on one face of a metal, it went from 0.8 to 1.9 N/m with the mesh and the thickness.", "The moments are sizes, for each element's outermost atoms, however deep those lie. Each is within a sphere whose radius is about 0.4 of its atom's shortest bond, so a change in that bond at the face changes the value by that alone.", "The cut breaks 7.7 In–O (2.26 Å) and 7.7 Ir–O (1.95 Å) bonds per nm², for the two new faces together.", "The slab's two sides differ, so its energy and stress are their means, and any pair of numbers is in the order of the terminations.", "The slab is bare and stoichiometric. A learned potential (PET-OMat) chose its cut and starting positions, from which r²SCAN relaxed it, with its middle held. A reconstruction may have been missed, and no other thickness was tried.", "The values leave out spin–orbit coupling.", "The remaining notes are on the crystal's structure and ground state.", "Without a U, r²SCAN can turn an insulating oxide or halide with moments into a metal.", "The magnetic orders were compared without spin–orbit coupling, which is strong on Ir, and can change which is lowest.", "r²SCAN can give a metal moments that are too large, or that the real one lacks, and can choose the wrong order."], "caution": "The crystal's structure or ground state is in some doubt; see the notes after the results.", "structure": {"cell": {"a": 5.741, "b": 4.683, "c": 5.545, "beta": 108.92}, "sites": [["In", "2a", 0, 0, 0], ["Ir", "2d", 0.5, 0, 0.5], ["O", "4e", 0.1693, 0.1601, 0.3713], ["O", "4e", 0.3709, 0.7104, 0.6739]], "relaxed_in": "r²SCAN", "starting_structure": "a calculated one from the Open Quantum Materials Database", "slab": {"atoms": 24, "thickness_A": 10.9, "surface_cell": {"a": 4.68, "b": 5.55, "gamma": 90.0}}}, "values": {"mean_surface_energy_J_per_m2": 1.89, "work_function_eV": [5.29, 6.93], "mean_tensile_surface_stress_averaged_over_directions_N_per_m": 2.5, "outer_atoms_move_out_from_slab_middle_A": [{"O": -0.07}, {"O": -0.15}], "moment_within_spheres_of_topmost_atoms_μB": [{"Ir": 0.05}, {"Ir": 0.42}], "their_moment_within_spheres_in_the_crystal_μB": [{"Ir": 0.58}, {"Ir": 0.58}]}, "ground_state": {"method": "r²SCAN", "program": "dft", "energy_above_hull_meV_per_atom": 24, "magnetic_order": "antiferromagnetic"}, "notes_on_the_results": {"notes": ["Another cut of this face gives 1.74 J/m², as the mean of its two sides.", "The remaining notes are on the crystal's structure and ground state.", "By the formula's charges, its Ir has four 5d electrons, and in an octahedron spin–orbit coupling usually leaves such an ion with no moment (J = 0). So the real crystal may well have no moments on Ir, and no order of them. In our tests K₂OsBr₆ and Ba₂YIrO₆ kept their moments even with the coupling, though both are really non-magnetic (Warzanowski et al., doi:10.1103/PhysRevB.108.125120, 2023; and Hammerath et al., arXiv:1707.06027, 2017)."]}, "run_times": {"this_property": ["The learned potential PET-OMat, first guess at the structure, which DFT may not use (24 atoms): 13 s on 4 vCPUs (AMD EPYC).", "The learned potential PET-OMat, screening and relaxations of candidate slabs, 4 runs: from 72 s (at most 96 atoms, 1 face) to 6.9 min (at most 96 atoms, 11 faces) on 16 vCPUs, summing to 14 min.", "r²SCAN relaxation in a fixed cell, 2 runs (spin-polarised, cell with vacuum): 6.2 min (48 atoms, 28 k-points, 8 steps) and 6.4 min (96 atoms, 20 k-points, 7 steps) on 16 vCPUs (AMD EPYC).", "r²SCAN relaxation in a fixed cell (48 atoms, 32 k-points, spin-polarised, cell with vacuum, 8 steps): 9 s on one H100 GPU.", "r²SCAN single point, 4 runs (spin-polarised): from 5 s (24 atoms, 780 k-points) to 10 s (96 atoms, 40 k-points, cell with vacuum) on one H100 GPU, summing to 28 s.", "r²SCAN single point, 2 runs (spin-polarised): 67 s (24 atoms, 720 k-points) and 80 s (48 atoms, 360 k-points) on 16 vCPUs (AMD EPYC).", "r²SCAN relaxation in a fixed cell, 2 runs (24 atoms, 56 k-points, spin-polarised, cell with vacuum): 13 min (4 steps) and 14 min (5 steps) on 16 vCPUs (AMD EPYC).", "r²SCAN single point (24 atoms, 120 k-points, spin-polarised, cell with vacuum): 14 min on 16 vCPUs (AMD EPYC).", "r²SCAN single point (48 atoms, 60 k-points, spin-polarised, cell with vacuum): 41 s on one H100 GPU.", "r²SCAN single point with band energies (48 atoms, 60 k-points, bands at 18 k-points, spin-polarised, cell with vacuum): 3.0 min on 16 vCPUs (AMD EPYC).", "Together these used 19 vCPU-hours and 77 s of an H100.", "These runs were for 4 cuts of its faces together."]}}